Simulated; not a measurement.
{"formula": "Li3AlGeO5", "space_group": "Pna2_1", "property": "electronic permittivity and Born charges", "method": {"name": "HSE06 perturbation theory, with the ions held, on the structure from r²SCAN", "program": "dft", "known_error": "In our tests of HSE06 on 19 crystals without moments, the electronic permittivity was typically 2% from the measured one, and at worst 35% too low."}, "notes": ["The indices and the reflectance, at normal incidence, hold well below the gap and above the vibrations, and the polarisability is by Clausius and Mossotti's relation. A single permittivity is a mean over directions, and the single index and the reflectance follow from the mean electronic permittivity. The principal indices are listed lowest first, and the birefringence is their spread.", "Tensors have x along a and y in the plane of a and b, and a Born tensor is that of the atom at its site's listed position, with a row for each direction of the field. An element's sites are numbered in the structure's order.", "The structure's stability wasn't tested in HSE06.", "The remaining notes are on the crystal's structure and ground state.", "The gap in r²SCAN is typically 20 to 30% too narrow, by our tests."], "values": {"electronic_permittivity": 2.7, "refractive_index": 1.64, "principal_refractive_indices": [1.635, 1.636, 1.656], "birefringence": 0.021, "reflectance_below_the_gap": 0.059, "electronic_polarisability_Å3_per_formula_unit": 8.91, "electronic_permittivity_tensor": [[2.68, 0, 0], [0, 2.67, 0], [0, 0, 2.74]], "born_charges_e": [{"site": "Li1", "mean": 1.03, "tensor": [[1.08, 0.09, 0.03], [-0.08, 0.98, -0.08], [-0.03, 0.06, 1.03]]}, {"site": "Li2", "mean": 1.03, "tensor": [[1.05, -0.11, -0.01], [0.07, 1.03, 0.01], [0.01, -0.01, 1.02]]}, {"site": "Li3", "mean": 1.04, "tensor": [[0.97, 0.04, -0.04], [-0.04, 1.1, 0.03], [0.07, -0.01, 1.05]]}, {"site": "Al", "mean": 2.61, "tensor": [[2.63, -0.01, 0.06], [0.12, 2.48, 0.2], [-0.14, -0.24, 2.72]]}, {"site": "Ge", "mean": 2.99, "tensor": [[2.8, -0.08, 0.05], [-0.04, 2.98, -0.07], [-0.02, 0.06, 3.21]]}, {"site": "O1", "mean": -1.79, "tensor": [[-2.08, -0.2, 0.05], [-0.33, -1.73, -0.06], [0, -0.04, -1.57]]}, {"site": "O2", "mean": -1.66, "tensor": [[-1.96, -0.08, 0.15], [0.01, -1.49, 0.01], [0.1, 0.02, -1.52]]}, {"site": "O3", "mean": -1.65, "tensor": [[-1.59, 0.15, -0.05], [0.28, -1.85, 0.14], [-0.05, 0.12, -1.52]]}, {"site": "O4", "mean": -1.82, "tensor": [[-1.53, -0.3, -0.17], [-0.31, -1.86, -0.36], [-0.14, -0.3, -2.06]]}, {"site": "O5", "mean": -1.78, "tensor": [[-1.36, 0.14, -0.14], [0.14, -1.64, 0.26], [-0.2, 0.37, -2.35]]}]}, "structure": {"cell": {"a": 5.381, "b": 15.744, "c": 4.874}, "sites": [["Li", "4a", 0.1607, 0.0036, 0], ["Li", "4a", 0.1652, 0.1987, 0.0027], ["Li", "4a", 0.1798, 0.5991, 0.0026], ["Al", "4a", 0.1738, 0.7983, 0.0033], ["Ge", "4a", 0.1604, 0.4029, 0.9987], ["O", "4a", 0.1396, 0.2113, 0.4079], ["O", "4a", 0.1471, 0.6032, 0.4003], ["O", "4a", 0.1831, 0.9928, 0.3965], ["O", "4a", 0.1851, 0.8094, 0.3674], ["O", "4a", 0.1877, 0.3909, 0.3634]], "relaxed_in": "r²SCAN", "starting_structure": "a calculated one from the Materials Project"}, "ground_state": {"method": "r²SCAN", "program": "dft", "energy_above_hull_meV_per_atom": 0, "magnetic_order": "none"}, "run_times": {"this_property": ["HSE06 single point (40 atoms, 9 k-points): 48 s on 16 vCPUs (Intel Xeon).", "HSE06 DFPT permittivity and Born charges with their ground state (40 atoms, 9 k-points, further k-points of its own for the field's response): 63 s on 16 vCPUs (AMD EPYC).", "Together these used 30 vCPU-minutes."]}}